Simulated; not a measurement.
{"formula": "ZnNb6Te8", "space_group": "P-3", "property": "optical response and colour of a metal", "method": {"name": "r²SCAN", "program": "dft", "known_error": "In our tests on 21 metals, its reflectance near 633 nm missed the measured one by 4 percentage points in the median, but by 19 to 28 in copper, TiN and AuAl₂, and in an earlier test by 38 in VN."}, "notes": ["The spectrum is that of independent particles, without local fields or spin–orbit coupling. The free electrons' damping isn't calculated, but taken as 0.1 eV. The transitions between bands are smeared by 0.1 eV, and their lifetimes, which would smooth peaks and dips, are left out.", "A reflectance is a flat surface's at normal incidence, and the colour is that of its mirror reflection in daylight. They and ε are means over polarisations. The film is free-standing and has that mean ε, and the sunlight is AM1.5G. The sphere is far smaller than the wavelength, and a value for a range is a mean over photon energy. The dip is the lowest clear local minimum from 390 to 750 nm, and its place is only rough.", "The lowest plasmon is taken as the first energy at which ε₁ rises through zero with an ε₂ under 2, or under 5 if that zero is sharp. The strongest peak of energy loss can lie far higher. Over 8 eV ε₁ often grazes zero, so the plasmon can be many eV wide, and another zero could have counted. Its energy hasn't been tested against measurement."], "structure": {"cell": {"a": 10.77, "c": 3.659}, "sites": [["Zn", "1a", 0, 0, 0], ["Nb", "6g", 0.1012, 0.4883, 0.25], ["Te", "2d", "1/3", "2/3", 0.7502], ["Te", "6g", 0.0639, 0.7278, 0.2499]], "relaxed_in": "r²SCAN", "starting_structure": "a calculated one from the Alexandria database"}, "values": {"unscreened_plasma_energy_of_free_electrons_eV": 1.73, "least_unscreened_plasma_energy_over_polarisations_eV": 0.83, "polarisation_of_plasmon_and_onset": "along c", "lowest_plasmon_eV": 18.7, "interband_onset_eV": null, "reflectance_percent": {"450 nm": 42, "550 nm": 42, "633 nm": 49, "650 nm": 50}, "permittivity_at_633_nm": {"ε1": 9.2, "ε2": 20}, "dip_in_reflectance": {"wavelength_nm": 480, "reflectance_percent": 41}, "interband_ε2": {"0.5 eV": 6.9, "0.75 eV": 5.2, "1 eV": 8.9, "1.25 eV": 17, "1.5 eV": 14, "2 eV": 19, "3 eV": 14, "5 eV": 12}, "colour_CIELAB": {"L*": 72, "a*": 4, "b*": 2, "C*": 4}, "sunlight_absorbed_by_an_opaque_piece_percent": 55, "daylight_through_a_10_nm_film_percent": 28, "width_of_hyperbolic_range_eV": 0.07, "absorption_of_a_small_sphere_in_water_um2_per_um3": {"400 to 700 nm": 10, "700 to 1350 nm": 3.0}, "mean_interband_ε2_from_800_to_2500_nm": 10}, "ground_state": {"method": "r²SCAN", "program": "dft", "energy_above_hull_meV_per_atom": 81, "magnetic_order": "none"}, "notes_on_the_results": {"notes": ["The free electrons' plasma energy is 1.73 eV (0.8 across c and 2.8 along c). The plasmon is given for light polarised along c, where the crystal conducts best. That polarisation's ε₁ first rises through zero at 0.65 eV, but with an ε₂ of 7.9 that is too damped to count as a plasmon. The lowest zero that is sharp, or has little loss, is the plasmon at 18.70 eV.", "Up to 8 eV, the mean ε₂ of the transitions between bands has local peaks of 21 at 1.9 eV and 17 at 3.4 eV. For light polarised along c, the ε₂ of the transitions between bands is already over 1 at 0.3 eV, the lowest energy that is looked at, so no onset is given. A clear window, in which it stays under 1 just above the plasmon, is looked for only where the plasmon lies under 5 eV.", "At 633 nm, depending on the polarisation, it reflects 50% across c and 47% along c, a contrast of 3 points.", "The absorption of a small sphere of it in water has no strong, clear peak between 0.5 and 5 eV, but rises to 45 μm² per μm³ by 5 eV. The sphere's plasmon needs ε₁ near −3.5 and a small ε₂.", "From 0.43 eV to 0.50 eV the crystal is hyperbolic: ε₁ is negative for one polarisation and positive for another, and in both larger in size than ε₂. The loss matters least at 0.44 eV, where ε is 11 + 8.2i across c and −24 + 21i along c. Its lower end is set by the positive ε₁, and just beyond it ε is 9.2 + 9.5i across c. Its upper end is set by the negative ε₁, and just beyond it ε is −14 + 14i along c."]}, "run_times": {"this_property": ["r²SCAN single point with independent-particle optics (15 atoms, 192 k-points, 243 bands, k·p interpolation between the k-points): 35 s on 16 vCPUs (AMD EPYC)."]}}